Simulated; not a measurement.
{"formula": "Y2Au6In", "space_group": "C2/m", "property": "orbital make-up of the electronic states", "method": {"name": "r²SCAN, with Löwdin's projections of the states", "program": "our DFT code", "known_error": "In our tests on 61 crystals, our DFT code and VASP agreed within 0.05 eV on a centre and 1 point on a share nine times in ten, but another choice of orbitals often changes a share by 10 to 60% of itself, and typically moves a centre by 0.1 eV, or by 0.3 for an early metal's d and 0.7 for a metal's p."}, "notes": ["Our DFT code projects the states on free atoms' orbitals, made orthogonal by Löwdin's method, and our own script averages over energy, so counts and shares are approximate.", "A shell's centre is the mean energy of the middle 80% of its filled states, over all its element's atoms, and its marks are the means around their 10% and 90% points. Its count includes its share of the bonds, so a formally empty shell has one too.", "Energies are from the Fermi level, and states are counted down to −12 eV, or −17 for Y 4d, In 5s and In 5p. A shell may have gaps between its marks, so its centre is a mean and needn't be a level. Weight in a distant band can pull a mark far out, and the centre too.", "Densities of states are of both spins, and are converged to about 5%, except beside narrow peaks and in dips. Those at the Fermi level are averaged over about 0.1 eV, so beside a steep edge they take in its tail.", "The rest of the states lies in shells that aren't named, such as most elements' outer s, or in no orbital, as between the atoms. Most metals' empty p shells aren't projected on, so their neighbours' counts and shares take in part of that weight.", "The d shell of Y is wide enough to take in part of the neighbours' states, so its weight in the filled states and at the Fermi level can be too high.", "These states are calculated without spin–orbit coupling, which would split Au 5d and In 5p."], "values": {"filled_shells": {"Y 4d": {"electrons_per_atom": 2.2, "centre_eV": -3.0, "lower_mark_eV": -6.1, "upper_mark_eV": -0.3}, "Au 5d": {"electrons_per_atom": 9.6, "centre_eV": -4.64, "lower_mark_eV": -5.9, "upper_mark_eV": -3.3}, "In 5s": {"electrons_per_atom": 1.3, "centre_eV": -5.72, "lower_mark_eV": -8.4, "upper_mark_eV": -1.0}, "In 5p": {"electrons_per_atom": 2.4, "centre_eV": -3.49, "lower_mark_eV": -6.6, "upper_mark_eV": -0.5}}, "states_at_the_fermi_level_per_eV_per_atom": 0.34, "mean_states_per_eV_per_atom_in_ranges_from_the_fermi_level": {"−1.5 to 0 eV": 0.37, "−0.3 to 0 eV": 0.41, "0 to 0.3 eV": 0.31, "0 to 1.5 eV": 0.31}, "shares_at_the_fermi_level_percent": {"Y 4d": 38, "In 5p": 14, "Au 5d": 10, "In 5s": 2, "the rest": 36}, "states_at_the_fermi_level_per_eV_per_atom_of_its_element": {"Y 4d": 0.58, "Au 5d": 0.052, "In 5s": 0.077, "In 5p": 0.43}}, "structure": {"cell": {"a": 5.22, "b": 15.708, "c": 5.142, "beta": 119.62}, "sites": [["Y", "4g", 0, 0.1602, 0], ["Au", "4i", 0.3531, 0, 0.1809], ["Au", "8j", 0.1626, 0.33, 0.3264], ["In", "2c", 0, 0, 0.5]], "relaxed_in": "r²SCAN", "starting_structure": "a calculated one from the Alexandria database"}, "ground_state": {"method": "r²SCAN", "program": "our DFT code", "energy_above_hull_meV_per_atom": 61, "magnetic_order": "none"}, "notes_on_the_results": {"notes": ["Within 1.5 eV of the Fermi level the density of states, per eV and atom and averaged over about 0.1 eV, is highest (0.44) at −0.55 eV. Within 1.5 eV of the Fermi level it is lowest (0.28) at +0.50 eV."]}, "run_times": {"this_property": ["Our DFT code, r²SCAN single point with density of states (9 atoms, 8×8×8 k-mesh, 15×15×15 k-mesh for the density of states): 61 s on 16 vCPUs (AMD EPYC)."]}}